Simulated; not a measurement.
{"series": "Knocking F off a surface that it ends, along the normal (class: nitride)", "what_changes": "the material, its face and the atom", "about": "These values are gathered from the members' own records, and the series may have further members that aren't given here. A pair of members is compared in the methods that have both. The methods disagree on it if two put it in opposite orders, each by more than any stated margin, and it's otherwise too close to tell if one is within that margin. Signs are counted likewise. A percentage is null where the mean size is within the margin. Agreement between methods doesn't show that they're right.", "quantities": [{"quantity": "the least kick that takes it off, in eV", "methods_and_checks": ["Molecular dynamics in r²SCAN in VASP, on few k-points, with each threshold found to within 3%. Where surfaces are compared, each has one site, chosen for its few bonds to the host, and beside a foreign atom if any is. It needn't be the easiest site. A group's atoms all get the same velocity, and the threshold for a recoil of just one of them could be quite different. A sample was searched again in other functionals. Three thresholds in r²SCAN were checked against electron-beam damage. A threshold's largest part is the energy to free an atom, which was checked by 24 elements' cohesive energies, without zero-point or spin–orbit terms. In r²SCAN those are a mean of 0.36 eV (6%) off, and the differences between elements 0.51 eV (25%), of which 94% have the right sign. The three thresholds meet the marks that were set beforehand, and those differences miss theirs, of 20%. Neither check has a surface of this sort, so it's unchecked."], "members": [{"member": "AlN(0001), with three F for every four top Al atoms: F from atom 109, with 1 bond to Al", "note": "Its own record lists doubts.", "r²SCAN": 7.64}, {"member": "AlN(10-10), with one F on each top Al and one H on each top N: F from atom 96, with 1 bond to Al", "r²SCAN": 7.84}, {"member": "GaN(0001), with three F for every four top Ga atoms: F from atom 109, with 1 bond to Ga", "r²SCAN": 5.73}, {"member": "GaN(10-10), with one F on each top Ga and one H on each top N: F from atom 96, with 1 bond to Ga", "r²SCAN": 5.93, "PBEsol": 6.17, "RPBE": 5.47}]}, {"quantity": "the frozen removal energy, in eV", "methods_and_checks": ["In VASP, on few k-points. The energy to take the kicked atoms far away with every atom frozen, theirs and the slab's, as single points on the r²SCAN structure. The slab and the free atoms are each neutral, and each the lowest that a few starting spins led to. The other methods start from r²SCAN's electronic states, and only rVV10 has long-range dispersion. Nothing relaxes, so it's more than a desorption energy. It can't be measured."], "members": [{"member": "AlN(0001), with three F for every four top Al atoms: F from atom 109, with 1 bond to Al", "note": "Its own record lists doubts.", "r²SCAN": 7.02, "r²SCAN+rVV10": 7.05, "PBEsol": 7.18, "RPBE": 6.68, "HSE06": 6.84}, {"member": "AlN(10-10), with one F on each top Al and one H on each top N: F from atom 96, with 1 bond to Al", "r²SCAN": 7.17, "r²SCAN+rVV10": 7.21, "PBEsol": 7.36, "RPBE": 6.79, "HSE06": 6.95}, {"member": "GaN(0001), with three F for every four top Ga atoms: F from atom 109, with 1 bond to Ga", "r²SCAN": 5.55, "r²SCAN+rVV10": 5.6, "PBEsol": 5.75, "RPBE": 5.25, "HSE06": 5.5}, {"member": "GaN(10-10), with one F on each top Ga and one H on each top N: F from atom 96, with 1 bond to Ga", "r²SCAN": 5.72, "r²SCAN+rVV10": 5.78, "PBEsol": 5.99, "RPBE": 5.4, "HSE06": 5.62}], "agreement": {"margin": 0.1, "all methods": {"on_each_member's_sign": {"agree": 4, "disagree": 0}, "on_each_pair's_order": {"agree": 6, "disagree": 0}}, "r²SCAN+rVV10 against r²SCAN": {"on_each_member's_sign": {"agree": 4, "disagree": 0}, "on_each_pair's_order": {"agree": 6, "disagree": 0}, "mean_difference": 0.045, "mean_absolute_difference_as_percent_of_the_mean_size": 0.7, "mean_absolute_difference_in_changes_between_members_as_percent_of_their_mean_size": 1.6}, "PBEsol against r²SCAN": {"on_each_member's_sign": {"agree": 4, "disagree": 0}, "on_each_pair's_order": {"agree": 6, "disagree": 0}, "mean_difference": 0.205, "mean_absolute_difference_as_percent_of_the_mean_size": 3.2, "mean_absolute_difference_in_changes_between_members_as_percent_of_their_mean_size": 5.5}, "RPBE against r²SCAN": {"on_each_member's_sign": {"agree": 4, "disagree": 0}, "on_each_pair's_order": {"agree": 6, "disagree": 0}, "mean_difference": -0.335, "mean_absolute_difference_as_percent_of_the_mean_size": 5.3, "mean_absolute_difference_in_changes_between_members_as_percent_of_their_mean_size": 4.2}, "HSE06 against r²SCAN": {"on_each_member's_sign": {"agree": 4, "disagree": 0}, "on_each_pair's_order": {"agree": 6, "disagree": 0}, "mean_difference": -0.137, "mean_absolute_difference_as_percent_of_the_mean_size": 2.2, "mean_absolute_difference_in_changes_between_members_as_percent_of_their_mean_size": 9.6}}}]}